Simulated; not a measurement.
{"formula": "LaY5Cu4", "space_group": "P4/mmm", "property": "electric field gradients and quadrupole couplings", "method": {"name": "r²SCAN", "program": "dft", "known_error": "In our tests on 74 crystals, 83 quadrupole couplings of various elements lay typically 10% from the measured ones, and within 25% four times in five, though small ones can be far off."}, "notes": ["The gradients are for atoms at rest. Vzz is the tensor's principal value of largest size. A coupling is the size of eQVzz/h, for the isotope's tabulated quadrupole moment Q (Stone, IAEA, INDC(NDS)-0833, 2021). A site's number counts its element's sites in the structure's order."], "caution": "Some of these results are doubtful; see the notes after them.", "structure": {"cell": {"a": 3.48, "c": 19.586}, "sites": [["La", "1a", 0, 0, 0], ["Y", "1d", 0.5, 0.5, 0.5], ["Y", "2h", 0.5, 0.5, 0.1499], ["Y", "2h", 0.5, 0.5, 0.3239], ["Cu", "2g", 0, 0, 0.2338], ["Cu", "2g", 0, 0, 0.4127]], "relaxed_in": "r²SCAN", "starting_structure": "a calculated one from the Alexandria database"}, "values": {"sites": {"La": {"Vzz_1e21_V_per_m2": -12.7, "asymmetry": 0.0, "isotope": "139La", "quadrupole_coupling_size_MHz": 63.5, "highest_NQR_line_MHz": 13.6}, "Y1": {"Vzz_1e21_V_per_m2": 0.49, "asymmetry": 0.0}, "Y2": {"Vzz_1e21_V_per_m2": -1.38, "asymmetry": 0.0}, "Y3": {"Vzz_1e21_V_per_m2": -0.37, "asymmetry": 0.0}, "Cu1": {"Vzz_1e21_V_per_m2": 0.39, "asymmetry": 0.0, "Vzz_axis": "along c", "isotope": "63Cu", "quadrupole_coupling_size_MHz": 2.06, "highest_NQR_line_MHz": 1.03}, "Cu2": {"Vzz_1e21_V_per_m2": -0.02}}}, "ground_state": {"method": "r²SCAN", "program": "dft", "energy_above_hull_meV_per_atom": 31, "magnetic_order": "none"}, "notes_on_the_results": {"notes": ["At Cu1, a coarser mesh of k-points changes the gradient by 7%.", "At Cu2, a coarser mesh of k-points changes the gradient by 28%.", "By Löwdin's projections, Cu1's d orbitals hold 9.70 electrons, and dxy + dx²−y² − (dxz + dyz)/2 − dz² is 0.00, with z along the axis of Vzz; Cu2's d orbitals hold 9.70 electrons, and dxy + dx²−y² − (dxz + dyz)/2 − dz² is 0.00, with z along the axis of Vzz. These counts move charge from anions to cations, so they compare only between sites with like neighbours, and to about 0.03 electron. A positive imbalance makes Vzz more positive, but uneven p orbitals, which aren't counted, often outweigh it.", "At La, Y1, Y2 and Y3, a coarser mesh of k-points may change the gradient by up to a quarter, or by 0.04 × 10²¹ V/m² where it is small.", "At Cu2 the asymmetry comes out as 0.00, with Vzz along c, and 63Cu's coupling and highest NQR line as 0.13 and 0.065 MHz. Only Vzz is given as a value, and it shows only that the gradient is near zero, since in a metal so small a one may be mostly the k-mesh's noise."]}, "run_times": {"this_property": ["r²SCAN single point with electric field gradients, 2 runs (10 atoms): 17 s (784 k-points) and 21 s (1,734 k-points) on 16 vCPUs (AMD EPYC).", "r²SCAN single point (10 atoms, 392 k-points): 42 s on 4 vCPUs (AMD EPYC).", "Together these used 13 vCPU-minutes."]}}